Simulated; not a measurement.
{"formula": "Tl2SnTeO6", "space_group": "P-31c", "property": "spin–orbit splittings at the band edges", "method": {"name": "r²SCAN with spin–orbit coupling", "program": "dft", "known_error": "In our tests on 11 semiconductors with no atom heavier than tellurium, r²SCAN's split-off energies were typically 5% under the measured ones (in Carrier and Wei, arXiv:cond-mat/0403409), while its gaps are usually too narrow, and its spin splittings have had only one test against measurement (Sakano et al., arXiv:1205.3005)."}, "notes": ["The bands, and so the gap, were made self-consistent with spin–orbit coupling, with no atom moved.", "The crystal has an inversion, which with time reversal keeps every level twofold, so no band's spins are split.", "Coordinates of k are in the reciprocal axes of the conventional cell.", "The remaining notes are on the crystal's structure and ground state.", "The gap in r²SCAN+rVV10 is typically 20 to 30% too narrow, by our tests."], "structure": {"cell": {"a": 5.352, "c": 13.875}, "sites": [["Tl", "4f", "1/3", "2/3", 0.5618], ["Sn", "2c", "1/3", "2/3", 0.25], ["Te", "2a", 0, 0, 0.25], ["O", "12i", 0.0371, 0.3152, 0.1705]], "relaxed_in": "r²SCAN+rVV10", "starting_structure": "a guess, made by putting other elements into another crystal's structure, and relaxing or resizing it with learned potentials"}, "values": {"r²SCAN_gap_without_the_coupling_eV": 2.5, "r²SCAN_gap_with_the_coupling_eV": 2.43, "valence_top_at": "Γ", "conduction_bottom_at": "near k = (0.14, −0.01, 0.01)", "valence_spin_splitting_meV": 0, "valence_spin_splitting_coefficient_α_eV_Å": 0, "conduction_spin_splitting_meV": 0, "conduction_spin_splitting_coefficient_α_eV_Å": 0}, "ground_state": {"method": "r²SCAN+rVV10", "program": "dft", "energy_above_hull_meV_per_atom": 0, "magnetic_order": "none"}, "notes_on_the_results": {"notes": ["Without the coupling, neither edge is a threefold level that lies clear of the other bands, so no split-off energy is given."]}, "run_times": {"this_property": ["r²SCAN single point, 2 runs (20 atoms): 20 s (48 k-points) and 25 s (147 k-points) on 4 vCPUs (Intel Xeon).", "r²SCAN single point with band energies (20 atoms, 48 k-points, bands at 37 k-points): 13 s on 16 vCPUs (Intel Xeon).", "r²SCAN single point with band energies (20 atoms, 48 k-points, bands at 15 k-points): 27 s on 4 vCPUs (Intel Xeon).", "r²SCAN+SOC single point with band energies (20 atoms, 48 k-points, with a search for the band edges over many further k-points): 21 s on 16 vCPUs (Intel Xeon).", "Together these used 14 vCPU-minutes."]}}